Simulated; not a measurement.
{"formula": "MgMn8Si10O30", "space_group": "P1", "property": "effective masses", "method": {"name": "r²SCAN+U without spin–orbit coupling or phonons, as the bare bands' conductivity masses, averaged over each edge's carriers at 300 K", "program": "The DFT code and BoltzTraP2 26.3.1"}, "notes": ["A carrier's mass is the harmonic mean over directions.", "The distance to the next band is the least at one k-point, among the states within 0.1 eV of the edge.", "A density-of-states mass is that of one band with both spins which would hold as many carriers.", "The moments are held in their order, which a real crystal may have lost at 300 K. Another order, even of nearly the same energy, can halve or double a heavy mass.", "Values are capped at 50 mₑ. A heavier mass is only rough, and the interpolation's noise can make it far too light.", "These masses can depend strongly on the U, and with the same U two codes differed by a quarter in one of our tests. Real carriers in such a crystal may hop as small polarons, which are left out.", "Coordinates of k are in the reciprocal axes of the conventional cell.", "The remaining notes are on the crystal's structure and ground state.", "In our tests on oxides of divalent Mn or Ni, the gap in r²SCAN with a U was mostly too narrow, by up to 1.8 eV.", "r²SCAN+U can choose the wrong magnetic order, or give one to a crystal that really has none."], "caution": "Some of these results are doubtful; see the notes after them.", "structure": {"cell": {"a": 6.704, "b": 7.435, "c": 11.928, "alpha": 106.17, "beta": 94.16, "gamma": 94.77}, "sites": [["Mg", "1a", -0.0051, 0.0118, 0.0055], ["Mn", "1a", 0.1184, 0.2435, 0.2777], ["Mn", "1a", 0.1393, 0.4562, 0.5699], ["Mn", "1a", 0.1847, 0.6613, 0.854], ["Mn", "1a", 0.3084, 0.8526, 0.1567], ["Mn", "1a", 0.3697, 0.0746, 0.47], ["Mn", "1a", 0.4482, 0.2988, 0.7527], ["Mn", "1a", 0.5158, 0.4838, 0.0359], ["Mn", "1a", 0.5921, 0.7044, 0.336], ["Si", "1a", 0.0376, 0.4154, 0.0369], ["Si", "1a", 0.1159, 0.7011, 0.3843], ["Si", "1a", 0.1623, 0.9056, 0.6498], ["Si", "1a", 0.4743, 0.0521, 0.9582], ["Si", "1a", 0.5825, 0.2372, 0.2189], ["Si", "1a", 0.6262, 0.5047, 0.5585], ["Si", "1a", 0.6843, 0.712, 0.8232], ["Si", "1a", 0.8255, 0.1625, 0.4247], ["Si", "1a", 0.8519, 0.7488, 0.1722], ["Si", "1a", 0.9451, 0.2326, 0.7714], ["O", "1a", 0.0641, 0.1478, 0.4338], ["O", "1a", 0.0749, 0.2791, 0.1165], ["O", "1a", 0.0801, 0.8356, 0.5112], ["O", "1a", 0.1407, 0.4991, 0.3993], ["O", "1a", 0.1383, 0.3671, 0.747], ["O", "1a", 0.2035, 0.7247, 0.6931], ["O", "1a", 0.2232, 0.5679, 0.0344], ["O", "1a", 0.278, 0.9329, 0.9841], ["O", "1a", 0.3011, 0.7943, 0.3314], ["O", "1a", 0.3578, 0.0549, 0.6518], ["O", "1a", 0.3933, 0.1321, 0.2601], ["O", "1a", 0.4303, 0.3682, 0.5688], ["O", "1a", 0.4258, 0.2308, 0.9149], ["O", "1a", 0.5143, 0.5612, 0.854], ["O", "1a", 0.548, 0.4505, 0.2197], ["O", "1a", 0.5918, 0.6177, 0.464], ["O", "1a", 0.6237, 0.127, 0.0826], ["O", "1a", 0.6142, 0.7749, 0.183], ["O", "1a", 0.5974, 0.917, 0.8641], ["O", "1a", 0.6642, 0.9932, 0.4298], ["O", "1a", 0.7031, 0.6531, 0.6842], ["O", "1a", 0.7284, 0.2815, 0.7346], ["O", "1a", 0.7826, 0.2168, 0.299], ["O", "1a", 0.8071, 0.3652, 0.5244], ["O", "1a", 0.8471, 0.5433, 0.0714], ["O", "1a", 0.9016, 0.7495, 0.8965], ["O", "1a", 0.9153, 0.706, 0.2969], ["O", "1a", 0.9621, 0.2542, 0.9137], ["O", "1a", 0.9969, 0.9125, 0.1496], ["O", "1a", 0.9878, 0.0156, 0.7179]], "relaxed_in": "r²SCAN+U (U = 1.7 eV on Mn)", "starting_structure": "a calculated one from the Materials Project"}, "values": {"electron_mass_mₑ": 15, "electron_masses_by_direction_mₑ": {"at 12° from a": 9.1, "at 17° from b": 12, "normal to the ab plane": "over 50"}, "electron_density_of_states_mass_mₑ": 7.4, "effective_density_of_conduction_states_at_300_K_per_cm3": 5.1e+20, "conduction_bottom_at": "zone-boundary point k = (0, 0.5, 0)", "distance_to_the_next_conduction_band_of_its_spin_eV": 2.34, "distance_to_the_conduction_bottom_of_the_other_spin_eV": 0.03, "hole_mass_mₑ": 11, "hole_masses_by_direction_mₑ": {"at 6° from a": 5.7, "at 11° from b": 12, "at 2° from the normal to the ab plane": "over 50"}, "hole_density_of_states_mass_mₑ": 4.4, "effective_density_of_valence_states_at_300_K_per_cm3": 2.3e+20, "valence_top_at": "zone-boundary point k = (0.5, 0, −0.5)", "distance_to_the_next_valence_band_of_its_spin_eV": 0.35, "distance_to_the_valence_top_of_the_other_spin_eV": 0.62}, "ground_state": {"method": "r²SCAN+U", "program": "dft", "energy_above_hull_meV_per_atom": 46, "magnetic_order": "ferrimagnetic", "kind_of_order_is_decided_in_this_method": false}, "notes_on_the_results": {"notes": ["Electrons, whose edge lies at the zone-boundary point k = (0, 0.5, 0): 9.06 mₑ at 12° from a, 12.2 at 17° from b and 910 normal to the ab plane, with a harmonic mean of 15.5. Their density-of-states mass, that of one band with both spins which would hold as many carriers as all their valleys do, is 7.42 mₑ. At the edge's own wavevector, the next band of its spin lies 2.55 eV higher. Among the states within 0.1 eV of the edge, that vertical distance falls to about 2.34 eV. The other spin's edge lies about 0.03 eV higher.", "Holes, whose edge lies at the zone-boundary point k = (0.5, 0, −0.5): 5.73 mₑ at 6° from a, 12.4 at 11° from b and 120 at 2° from the normal to the ab plane, with a harmonic mean of 11.4. Their density-of-states mass, that of one band with both spins which would hold as many carriers as all their valleys do, is 4.44 mₑ. At the edge's own wavevector, the next band of its spin lies 0.44 eV lower. Among the states within 0.1 eV of the edge, that vertical distance falls to about 0.35 eV. The other spin's edge lies about 0.62 eV lower.", "The gap of these bands, 0.40 eV, is well under HSE06's, 1.73, but HSE06 can overstate the gaps of such compounds, so either may be the nearer.", "The real crystal may be a metal, without these band edges.", "The remaining notes are on the crystal's structure and ground state.", "The magnetic order is undecided, since the lowest states are too close to rank with confidence.", "The gap depends on the order: in r²SCAN+U and on the same k-points, another state, with opposed spins and no net moment, has a gap that is 0.08 eV wider."], "on_the_method": {"known_error": "We have no test on magnets or on bands as narrow as its electrons' and holes', whose masses depend strongly on the functional and the U, and whose real carriers often hop as small polarons."}}, "run_times": {"this_property": ["r²SCAN+U single point with band energies, 6 runs (49 atoms, 96 k-points, spin-polarised): from 3.3 min (bands at 61 k-points) to 7.3 min (bands at 160 k-points) on 16 vCPUs (AMD EPYC), summing to 29 min.", "BoltzTraP2, band interpolation and Boltzmann transport (49 atoms, 4 bands, 198 irreducible k-points): 2 s on 4 vCPUs (Intel Xeon).", "Together these used 7.6 vCPU-hours."]}}